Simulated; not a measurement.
{"material": "AlN with Sc on 8.33% of the cation sites, as a (0001) film at +1% biaxial strain", "series": ["AlN with 4 Sc on cation sites, in a cell of 48 formula units, as a film: the strain changes", "AlN with 4 X on cation sites, in a cell of 48 formula units, as a film at +1% strain: the element X changes", "AlN with n Sc on cation sites, in a cell of 48 formula units, as a film at +1% strain: the number n changes"], "method": "Plane-wave PAW DFT in our DFT code, with static nuclei, in a neutral periodic cell of 48 formula units, Al44Sc4N48. Structures were searched with the learned potential PET-MAD, which also proposed the steps, and relaxed on r²SCAN+rVV10's forces at the k-point (¼, ¼, ¼). Values in r²SCAN, PBEsol and LDA are each relaxed again in that functional, on its own lattice, and HSE06's are single points on the r²SCAN+rVV10 structures. Energies, gaps and charges are taken on four k-points that include Γ, after a search for lower electronic states, which also tries spin in the main method, and in the others if the gap is narrow. A gap is between the last filled and the first empty level there, a defect's included. The smooth cutoff is centred at 570 eV, or 510 eV in HSE06. The film is a bulk cell with no surfaces, whose plane is held at this strain from the same composition's stress-free wurtzite phase (positive is tensile). Its height is free. The cations are in one fixed quasi-random arrangement. Coordinations are Hoppe's effective ones, with their weighted bond lengths. The dopants' and vacancies' sites aren't searched again in the reversed state, so it can differ in energy. Uniform reversal is a climbing elastic band on which the columns of atoms along c are held in step. The atoms are otherwise free. A barrier is its top over the starting state. That top wasn't tested for a second unstable direction, so a lower way may lie beside it. The polarisation is half the charge that a reversal moves along c, by Berry phases. Those phases, and the images' and the reversed state's energies, are at (¼, ¼, ¼). The steepest slope is the field along c at which the band's own path would run downhill throughout. Nothing is relaxed in a field, so it only estimates the intrinsic coercive field. Real films switch by nuclei and moving walls, at lower fields. The free path holds no atoms, and its barrier depends on the cell's size. It was searched with PET-MAD, on which its way between the saddles rests. The other methods have only the saddle that is highest in the main one.", "known_errors": ["The checks against measurements give mean differences, for r²SCAN+rVV10 unless another method is named. Our marks were set beforehand. A value's is in brackets, and changes between compositions or stresses have to be within 50% of their size, with 80% going the right way.", "The polarisation, against the remanent one of AlScN, AlBN, AlYN, AlGdN, GaScN and ZnMgO films: 7% off on 15 values (mark 10%); the changes are 37% off; 6 of 6 go the right way. This met our marks.", "The steepest slope of a uniform reversal's energy against its polarisation, in stress-free cells, against alloy films' coercive fields: 4.0 times as large on 9 values (mark 50%). This missed our marks. In clamped AlScN it's 6 times. Films switch by nuclei and moving walls.", "That slope's relative changes, against those of coercive fields: the changes are 39% off; 12 of 14 go the right way. This met our marks.", "Barriers have no measured values. Other dopants weren't checked, nor the effects of vacancies.", "VASP's r²SCAN+rVV10 differs by 1% on 6 barriers (of 228 meV per formula unit on average).", "In undoped crystals, on 24 barriers (of 409 meV per formula unit on average), the differences from the RPA are 3% for r²SCAN+rVV10, 4% for r²SCAN, 8% for PBEsol, 4% for LDA and 2% for HSE06.", "The free path is searched twice, the second time harder, and the lower sound one is kept. ", "Our DFT code warns that the Berry phases' mesh is coarse, but 2×2×4 k-points changed 7 polarisations by 0.2% at most.", "Another quasi-random arrangement of the dopants changed 12 uniform barriers by 4% on average, and 19 meV per formula unit at most."], "starting_state": {"r²SCAN+rVV10": {"a_A": 3.173, "c_A": 4.95, "c_over_a": 1.56, "mean_u": 0.3876, "least_and_most_buckling_of_a_column_A": [0.45, 0.59], "volume_per_cation_site_A3": 21.58, "by_element": {"Al": {"coordination": 4.0, "bond_A": 1.903, "bader_charge_e": 2.5}, "Sc": {"coordination": 4.0, "bond_A": 2.066, "bader_charge_e": 1.89}, "N": {"coordination": 3.9, "bond_A": 1.911, "bader_charge_e": -2.45}}, "mean_stress_in_the_plane_GPa": 4.1}, "gap_eV": {"r²SCAN+rVV10": 4.5, "HSE06": 5.27}}, "uniform_reversal": {"by the layered hexagonal structure": {"motion": "Each buckled layer flattens, and buckles the other way.", "barrier_meV_per_formula_unit": {"r²SCAN+rVV10": 304.0, "r²SCAN": 311.4, "PBEsol": 266.1, "LDA": 267.4, "HSE06": 301.8}, "polarisation_uC_per_cm2": {"r²SCAN+rVV10": 124.2, "r²SCAN": 124.2, "PBEsol": 122.8, "LDA": 124.6}, "steepest_slope_as_a_field_there_and_back_MV_per_cm": {"r²SCAN+rVV10": [30.5, 30.5], "r²SCAN": [31.0, 31.0], "PBEsol": [26.9, 26.8], "LDA": [27.5, 27.7]}, "reversed_state's_energy_meV_per_formula_unit": {"r²SCAN+rVV10": 0.0, "r²SCAN": 0.0, "PBEsol": 0.0, "LDA": 0.0}, "r²SCAN+rVV10": {"anions'_mean_travel_against_the_cations_A": 1.113, "effective_charge_of_an_anion_over_that_travel_e": -3.01, "images": {"charge_switched_uC_per_cm2": [0.0, 8.3, 20.2, 36.8, 58.8, 87.4, 124.2, 161.2, 189.7, 211.8, 228.3, 240.1, 248.4], "energy_meV_per_formula_unit": [0.0, 16.6, 62.0, 129.1, 204.5, 272.3, 304.1, 272.0, 204.1, 128.6, 61.6, 16.4, 0.0], "largest_force_left_eV_per_A": 0.06}}, "top": {"r²SCAN+rVV10": {"a_A": 3.173, "c_A": 4.366, "c_over_a": 1.376, "mean_u": 0.5, "least_and_most_buckling_of_a_column_A": [0.0, 0.0], "volume_per_cation_site_A3": 19.04, "by_element": {"Al": {"coordination": 3.8, "bond_A": 1.857, "bader_charge_e": 2.53}, "Sc": {"coordination": 4.5, "bond_A": 2.031, "bader_charge_e": 1.85}, "N": {"coordination": 3.8, "bond_A": 1.867, "bader_charge_e": -2.47}}, "mean_stress_in_the_plane_GPa": -26.0}, "gap_eV": {"r²SCAN+rVV10": 3.0, "HSE06": 3.87}}}}, "lowest_free_path_found": {"search": "PET-MAD relaxed 10 paths, towards 1 reversed state. The one that was kept, by its r²SCAN+rVV10 top, began as the route by the layered hexagonal structure, taken by single columns. It has 22 high summits in PET-MAD, of which r²SCAN+rVV10 refined 1.", "barrier_meV_per_formula_unit": {"r²SCAN+rVV10": 80.0, "r²SCAN": 76.8, "PBEsol": 77.8, "LDA": 80.8, "HSE06": 77.2}, "r²SCAN+rVV10": {"barrier_eV_per_cell": 3.84, "barrier_over_the_lowest_uniform_one": 0.26, "columns_at_the_top": {"under a fifth of the way": 10, "on their way": 1, "over four fifths of the way": 13}}, "top": {"r²SCAN+rVV10": {"a_A": 3.173, "c_A": 5.014, "c_over_a": 1.58, "mean_u": 0.5143, "least_and_most_buckling_of_a_column_A": [-0.62, 0.62], "volume_per_cation_site_A3": 21.86, "by_element": {"Al": {"coordination": 3.9, "bond_A": 1.895, "bader_charge_e": 2.5}, "Sc": {"coordination": 4.0, "bond_A": 2.067, "bader_charge_e": 1.9}, "N": {"coordination": 3.9, "bond_A": 1.903, "bader_charge_e": -2.45}}, "mean_stress_in_the_plane_GPa": 2.7}, "gap_eV": {"r²SCAN+rVV10": 4.09, "HSE06": 4.81}}}, "changes": {"from": "AlN with Sc on 8.33% of the cation sites, as a (0001) film at 0% biaxial strain", "the barrier to uniform reversal by the layered hexagonal structure, in meV per formula unit": {"r²SCAN+rVV10": -75.1, "r²SCAN": -73.9, "PBEsol": -72.7, "LDA": -75.8, "HSE06": -74.1, "methods_agree_on_the_sign": "yes"}, "the barrier on the lowest free path found, in meV per formula unit": {"r²SCAN+rVV10": -3.5, "r²SCAN": -3.1, "PBEsol": -3.8, "LDA": -4.2, "HSE06": -3.2, "methods_agree_on_the_sign": "yes"}, "the polarisation that reverses by the layered hexagonal structure, in μC/cm²": {"r²SCAN+rVV10": -5.1, "r²SCAN": -5.0, "PBEsol": -5.4, "LDA": -5.5, "methods_agree_on_the_sign": "yes"}}, "r²SCAN+rVV10_structure_at_the_top_by_the_layered_hexagonal_structure": {"cell_A": [[9.519, 0.0, 0.0], [0.0, 10.992, 0.0], [0.0, 0.0, 8.732]], "fractional_positions": {"Al": "0.9999 0.0014 0.9724; 0.1660 0.2506 0.9722; 0.0011 0.1672 0.2198; 0.1641 0.4168 0.2182; 0.9955 0.0016 0.4715; 0.1623 0.2505 0.4714; 0.9999 0.1673 0.7240; 0.1624 0.4164 0.7247; 0.9991 0.4999 0.9714; 0.1649 0.7502 0.9712; 0.0022 0.6658 0.2197; 0.1636 0.9157 0.2185; 0.9948 0.4999 0.4723; 0.1608 0.7504 0.4725; 0.9997 0.6654 0.7241; 0.1625 0.9164 0.7252; 0.3318 0.9996 0.9719; 0.5005 0.2463 0.9743; 0.3311 0.1679 0.2183; 0.5000 0.4122 0.2199; 0.5041 0.2467 0.4698; 0.3304 0.1647 0.7256; 0.3319 0.5013 0.9722; 0.4993 0.7516 0.9690; 0.3302 0.6697 0.2177; 0.4997 0.9202 0.2181; 0.5030 0.7517 0.4752; 0.3307 0.6720 0.7254; 0.5019 0.9177 0.7257; 0.6681 0.9995 0.9718; 0.8337 0.2489 0.9727; 0.6681 0.1655 0.2199; 0.8360 0.4122 0.2197; 0.6719 0.9997 0.4721; 0.8336 0.2491 0.4712; 0.6700 0.1623 0.7240; 0.8371 0.4148 0.7242; 0.6694 0.4990 0.9722; 0.8358 0.7515 0.9698; 0.8361 0.9200 0.2198; 0.6726 0.4989 0.4722; 0.8360 0.7518 0.4745; 0.6698 0.6698 0.7237; 0.8355 0.9174 0.7241", "Sc": "0.3319 0.9989 0.4718; 0.5024 0.4140 0.7245; 0.3310 0.5021 0.4697; 0.6674 0.6673 0.2213", "N": "0.0007 0.0029 0.2188; 0.1657 0.2510 0.2191; 0.9991 0.1659 0.4730; 0.1521 0.4125 0.4696; 0.9995 0.0020 0.7250; 0.1661 0.2506 0.7245; 0.0002 0.1675 0.9708; 0.1660 0.4169 0.9737; 0.9983 0.5004 0.2189; 0.1649 0.7498 0.2188; 0.9986 0.6641 0.4738; 0.1509 0.9121 0.4707; 0.9993 0.4998 0.7248; 0.1634 0.7516 0.7249; 0.9996 0.6658 0.9701; 0.1651 0.9166 0.9730; 0.3310 0.0010 0.2173; 0.4997 0.2460 0.2191; 0.3319 0.1793 0.4715; 0.5128 0.4109 0.4685; 0.3308 0.9976 0.7266; 0.5011 0.2344 0.7245; 0.3316 0.1664 0.9724; 0.4996 0.4153 0.9752; 0.3334 0.5010 0.2172; 0.4887 0.7574 0.2190; 0.3323 0.6821 0.4728; 0.5140 0.9138 0.4738; 0.3216 0.5067 0.7256; 0.5008 0.7505 0.7252; 0.3326 0.6682 0.9707; 0.5000 0.9184 0.9699; 0.6679 0.9994 0.2187; 0.8348 0.2473 0.2219; 0.6693 0.1642 0.4701; 0.8341 0.4141 0.4717; 0.6695 0.9979 0.7253; 0.8330 0.2491 0.7220; 0.6684 0.1657 0.9738; 0.8348 0.4143 0.9722; 0.6683 0.4874 0.2187; 0.8466 0.7571 0.2224; 0.6686 0.6659 0.4763; 0.8342 0.9170 0.4724; 0.6805 0.5060 0.7254; 0.8360 0.7523 0.7219; 0.6678 0.6678 0.9683; 0.8346 0.9172 0.9716"}}, "run_times": ["one route's r²SCAN+rVV10 relaxations and elastic bands in our DFT code, with starts and steps from PET-MAD (96 atoms): 537 s on 8 vCPUs (AMD EPYC).", "a search for paths with PET-MAD, and its r²SCAN+rVV10 saddles in our DFT code, 2 runs (96 atoms): 2,411 to 4,562 s each on 16 vCPUs (AMD EPYC).", "r²SCAN+rVV10 single points in our DFT code, with a search for lower electronic states and Bader charges (96 atoms): 183 s on 16 vCPUs (AMD EPYC).", "the phases, bands and saddle relaxed again in r²SCAN, in our DFT code, with steps from PET-MAD (96 atoms): 478 s on 8 vCPUs (AMD EPYC).", "r²SCAN single points in our DFT code, with a search for lower electronic states (96 atoms): 92 s on 16 vCPUs (AMD EPYC).", "the phases, bands and saddle relaxed again in PBEsol, in our DFT code, with steps from PET-MAD (96 atoms): 287 s on 8 vCPUs (AMD EPYC).", "PBEsol single points in our DFT code, with a search for lower electronic states (96 atoms): 25 s on 16 vCPUs (AMD EPYC).", "the phases, bands and saddle relaxed again in LDA, in our DFT code, with steps from PET-MAD (96 atoms): 299 s on 8 vCPUs (AMD EPYC).", "LDA single points in our DFT code, with a search for lower electronic states (96 atoms): 22 s on 16 vCPUs (AMD EPYC).", "HSE06 single points in our DFT code, with a search for lower electronic states (96 atoms): 32 s on one H200.", "r²SCAN+rVV10 single points in our DFT code, with a search for lower electronic states and Berry phases (96 atoms): 220 s on 16 vCPUs (AMD EPYC).", "r²SCAN single points in our DFT code, with a search for lower electronic states and Berry phases (96 atoms): 201 s on 16 vCPUs (AMD EPYC).", "PBEsol single points in our DFT code, with a search for lower electronic states and Berry phases (96 atoms): 66 s on 16 vCPUs (AMD EPYC).", "LDA single points in our DFT code, with a search for lower electronic states and Berry phases (96 atoms): 49 s on 16 vCPUs (AMD EPYC)."]}